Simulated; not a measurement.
{"step": "MoNCl* + H* → MoN* + HCl*", "face": "β-Mo₂N(001)", "about": "Part of a network of reactions for the thermal atomic layer deposition of Mo2N on itself. The slab was cut from the crystal at rev-vdW-DF2's lattice (a = 4.244, c = 7.987 Å), and is 10.3 Å thick, with its lowest 67% of atoms held and Mo and N outermost. In rev-vdW-DF2 it had the lowest surface energy of 12 endings with the film's own formula, of 8 low-index faces that aren't polar, each in its smallest cell. In rev-vdW-DF2's tests of this slab with Cl, CO and an adatom, a finer k-mesh than the energies' moved an energy of adsorption by up to 0.03 eV (1.3%), a wider cell (where the site was the same) by 0.01 eV (0.4%), and more held layers by 0.01 eV (0.6%), where the percentages are of those energies' mean size. In rev-vdW-DF2 3.5% of the bulk crystal's phonon modes are imaginary, down to 125i cm⁻¹, so it may distort, though this slab didn't. By that functional's static energies this ending would take up more N wherever the film is stable, so a lone fragment here binds to a face that would probably be partly covered. Vibrations are taken on a rigid slab, so by the reduced mass the stretch of a bond to one of its N, other than H's, can be a quarter or more too low. The film is taken to be this form of the crystal, though it may grow in another, or be amorphous.", "method": "Plane-wave PAW DFT in our DFT code. rev-vdW-DF2 made the structures and vibrations, from starts that learned potentials proposed, and r²SCAN+rVV10, optB88-vdW and RPBE are single points on those structures. optB88-vdW is close kin to rev-vdW-DF2, so their agreement shows little, and RPBE has no dispersion, so it binds large fragments too weakly. A star marks what is adsorbed. Each fragment is alone in its cell on a clean face, where a film that grows is crowded and rough. Energies are electronic, with no zero-point energy unless they say so. The slab is Mo72N36, with its lowest 72 atoms held, in a cell of 1.08 nm² by 27.5 Å, with a dipole correction. Its k-mesh is 2×2 shifted for structures and 3×3 shifted for energies, which are extrapolated from a Gaussian smearing of 0.2 eV. Each energy had a search for lower electronic states. rev-vdW-DF2's also tested for a magnet, and the other methods have spin only where it found one. Wavenumbers are with the slab held still, so by the reduced mass the stretch of a bond to one of its atoms is too low, by up to about half where that atom is much the lighter. Reactants and products are each at their lowest found, and apart, from runs that aren't among those timed here. Atoms count as bonded within 1.22 times the sum of their covalent radii plus 0.1 Å, and hollows of different stacking aren't told apart.", "search": "The learned potential PET-MAD began 36 scans and 80 guesses with the bonds half made, and refined the lowest. DFT tried 1 of the lowest paths, and a lower one may exist. Moves between sites and conformers are taken to be faster than the step. One calculator jumped between all these structures, which is the likely cause of any warning on its trajectory's energy.", "known_errors": ["Against 15 barriers of small molecules on Ru, Rh, Ir and NiAl, derived from measurements (three are those of functionals that match molecular beams, one of them RPBE), the mean absolute error was 0.41 eV (46% of the mean size) in rev-vdW-DF2, 0.50 (55%) in r²SCAN+rVV10, 0.35 (39%) in optB88-vdW and 0.16 (18%) in RPBE. On average rev-vdW-DF2 put the 7 from the gas 0.56 eV (77%) too low, the 5 splittings on the surface 0.29 eV (31%) too low and the 3 recombinations 0.28 eV (22%) too high. In rev-vdW-DF2, 29 differences between them of over 0.2 eV (0.87 on average) were 58% off, and 86% had the right sign. So rev-vdW-DF2 missed our pass mark (0.2 eV and 25%, with differences under 50% off and 85% right in sign). RPBE met it. Trends between faces are barely tested. No measured case had a halogen, a precursor or a large ligand, or was on Mo or a silicide.", "In all 26 whole reactions that were checked against tabulated enthalpies (of metal halides, carbonyls and RuO₄), all four methods put the way from the gaseous precursor to the film too far uphill, by a mean 1.6 to 1.9 eV a molecule (47% to 57% of the mean size). Their spread doesn't show this error, and how it's shared among the steps is unknown.", "A random 162 steps were searched again on PET-MAD alone, about three times as hard and from another seed. In rev-vdW-DF2 its top was over 0.1 eV lower (about 14% of a typical barrier) in 24, and that much higher in 11. Only 10 of the lower ones were converged saddles that lead to the products, and those were at most 0.5 eV lower.", "As a test of the program alone, VASP made r²SCAN+rVV10 single points on the same structures for 1099 steps of smaller fragments without spin. Its barriers differed from our DFT code's by a mean 0.004 eV (0.6% of their mean size), and by at most 0.03."], "outcome": "On the lowest proposed path DFT couldn't converge this step's saddle, so the barrier is only an estimate, which may be too high or too low. The top is no stationary point: DFT relaxed it with its reacting coordinates held where PET-MAD's path was highest, and with springs on any other bond within the adsorbate that was about to part. Its distances from the slab were held too, as a first relaxation slid away from that point or was otherwise unsound. ", "reaction_energy_eV": {"rev-vdW-DF2": 2.61, "r²SCAN+rVV10": 2.8, "optB88-vdW": 2.56, "RPBE": 2.65, "range": "0.24 eV, 9% of their mean size (0.24 eV without RPBE)", "signs": "agree"}, "in_rev-vdW-DF2": {"apart": {"MoNCl*": "Mo to 4 Mo; Cl to 1 Mo; N to 1 Mo", "H*": "H to 4 Mo", "MoN*": "Mo to 4 Mo; N to 2 Mo", "HCl*": "Cl to 1 Mo"}, "at_the_top": {"bonds_to_the_slab_Å": {"Mo1–Mo(s)": [2.34, 2.64, 2.69], "Cl2–Mo(s)": [2.72], "N3–Mo(s)": [2.01, 2.07, 2.08, 2.1]}, "own_bonds_Å": {"Mo1–N3": 1.98, "Cl2–H4": 1.43}, "bader_charge_e": -1.36, "bader_charges_e": {"Mo1": 0.33, "Cl2": -0.47, "N3": -1.3, "H4": 0.08}, "work_function_eV": {"clean": 4.15, "with_it": 3.98}, "d_band_centre_of_the_bonded_atoms_when_clean_eV": -0.33, "largest_move_of_a_slab_atom_Å": 0.52, "wavenumbers_cm-1": "390i 257i 89i 92 129 134 188 217 540 581 721 1006", "structure_Å": "Mo1 0.00 0.00 1.49; Cl2 3.20 2.94 2.03; N3 -0.85 0.73 -0.14; H4 2.19 3.22 1.05; Mo(s) 0.98 1.76 -0.21; Mo(s) -1.80 -1.11 -0.16; Mo(s) 1.11 -1.23 -0.16; Mo(s) 4.06 1.77 -0.27; Mo(s) -0.39 0.19 -2.10; Mo(s) -2.30 2.11 -0.14"}}, "run_times": ["a search for a fragment's poses with the learned potential PET-MAD (111 atoms): 442 s on 16 vCPUs (Intel Xeon).", "a search for a step's saddles with the learned potential PET-MAD (112 atoms): 2,666 s on 16 vCPUs (AMD EPYC).", "rev-vdW-DF2 search for a saddle and its ends in our DFT code, with the learned potential PET-MAD choosing the steps (112 atoms): 889 s on 16 vCPUs (AMD EPYC).", "rev-vdW-DF2 relaxation of a slab in our DFT code (108 atoms): 56 s on 16 vCPUs (AMD EPYC).", "rev-vdW-DF2 single point on a slab in our DFT code, with a search for lower electronic states, 3 runs (108 to 112 atoms): 31 to 1,487 s each on 16 vCPUs (AMD EPYC, Intel Xeon).", "r²SCAN+rVV10 single point on a slab in our DFT code, with a search for lower electronic states, 2 runs (108 to 112 atoms): 195 to 227 s each on 16 vCPUs (AMD EPYC).", "optB88-vdW single point on a slab in our DFT code, with a search for lower electronic states, 2 runs (108 to 112 atoms): 84 to 95 s each on 16 vCPUs (AMD EPYC, Intel Xeon).", "RPBE single point on a slab in our DFT code, with a search for lower electronic states, 2 runs (108 to 112 atoms): 97 to 122 s each on 16 vCPUs (Intel Xeon).", "rev-vdW-DF2 relaxation of a held top in our DFT code, with the learned potential PET-MAD choosing the steps (112 atoms): 208 s on 16 vCPUs (Intel Xeon).", "rev-vdW-DF2 force constants of an adsorbate by finite differences in our DFT code (112 atoms): 543 s on 16 vCPUs (Intel Xeon)."]}